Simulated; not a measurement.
{"formula": "NbO(PO4)", "space_group": "Pnma", "property": "lattice thermal conductivity", "of": {"temperature_K": 300}, "method": {"name": "harmonic phonons by finite displacements in r²SCAN", "program": "Our DFT code for the forces and phonopy 4.13 for the interpolation, with our own scripts for the force constants and sums", "known_error": "In our tests of r²SCAN, 11 of 136 crystals with a measured structure had an imaginary mode, and in 7 crystals whose lowest mode was at 20i to 73i cm⁻¹, VASP's lay within 9 cm⁻¹ of it."}, "notes": ["Wavevectors q are in the reciprocal axes of the conventional cell.", "The remaining notes are on the crystal's structure and ground state.", "The gap in r²SCAN is typically 20 to 30% too narrow, by our tests."], "caution": "Some of these results are doubtful; see the notes after them.", "values": {"conductivity_W_per_m_K": null}, "structure": {"cell": {"a": 11.337, "b": 5.373, "c": 6.725}, "sites": [["Nb", "4c", 0.0624, 0.25, 0.1679], ["P", "4c", 0.3461, 0.25, 0.9726], ["O", "4a", 0, 0, 0], ["O", "4c", 0.2148, 0.25, 0.0286], ["O", "4c", 0.4179, 0.25, 0.1659], ["O", "8d", 0.1273, 0.5158, 0.3537]], "relaxed_in": "r²SCAN", "starting_structure": "a measured one from the Crystallography Open Database"}, "ground_state": {"method": "r²SCAN", "program": "our DFT code", "energy_above_hull_meV_per_atom": 0, "magnetic_order": "none"}, "notes_on_the_results": {"notes": ["No conductivity was calculated, since the Boltzmann equation needs every phonon to be real.", "There are imaginary modes at 4 of the 8 wavevectors that were calculated. The lowest calculated mode is 53i cm⁻¹ at q = (1/2, 0, 1/2). It has 97% of its kinetic energy on O. O moves furthest. So the crystal would distort at 0 K, unless zero-point motion prevents it. Heat can make such a structure stable, which harmonic phonons can't show."]}, "run_times": {"this_property": ["Our DFT code, r²SCAN single point (28 atoms, 48 k-points): 34 s on 4 vCPUs (AMD EPYC).", "Our DFT code, r²SCAN single point, 112 runs: from 13 s (28 atoms, 48 k-points) to 66 s (56 atoms, 24 k-points) on 16 vCPUs, summing to 50 min.", "Our DFT code, r²SCAN DFPT permittivity and Born charges with their ground state (28 atoms, 40 k-points, further k-points of its own for the field's response): 56 s on 16 vCPUs (AMD EPYC).", "phonopy, phonon spectrum and thermal properties from given force constants (28 atoms): 7 s on 4 vCPUs (AMD EPYC).", "phonopy, phonon density of states from given force constants (28 atoms): 3 s on 4 vCPUs (AMD EPYC).", "Together these used 14 vCPU-hours."]}}